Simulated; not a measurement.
{"series": "Wet etching by HF, with 3 further water molecules: Hf(OH)₃ bound to a metal through O", "what_changes": "the group that leaves", "about": "These values are gathered from the members' own records, and the series may have further members that aren't given here. A pair of members is compared in the methods that have both. The methods disagree on it if two put it in opposite orders, each by more than any stated margin, and it's otherwise too close to tell if one is within that margin. Signs are counted likewise. A percentage is null where the mean size is within the margin. Agreement between methods doesn't show that they're right.", "quantities": [{"quantity": "the free-energy barrier at 25 °C, in kJ/mol, as the largest rise from the separate reactants, their complex or an intermediate", "methods_and_checks": ["Each cluster is a free molecule, whose name gives the bond that breaks after a dash, or as atoms 1 and 2 of its SMILES, and one step's rate isn't a film's etch rate. The functionals' values are def2-TZVPD single points by PySCF 2.15.1, in SMD water unless another continuum is named, on B3LYP-D4's structures, which a learned potential proposed, and with B3LYP-D4's vibrations. Any CCSD(T) is Psi4 1.11's DLPNO, with MP2's correction to the basis limit and ωB97M-V's solvation. The separate reactants are the cluster alone, and the etchant with its waters, each at 1 mol/L but for water, which is pure. Every method's barrier is along the path whose top is the lowest found by ωB97M-V, though it may start from a minimum beside that path, and every method's highest free energy is on that same path, which needn't be the lowest by the other methods. These calculations missed their check against measurements. ωB97M-V's barriers are 13 kJ/mol (17%) off on average for molecules in water, and order 49 of 53 clearly different pairs rightly, but its differences are about as far off as the measured ones are large. Against films' etch rates it's 27 kJ/mol (30%) off for Si, Ge and their compounds, and 44 (54%) too low for metals' oxides. It orders only 24 of 35 clear pairs of films rightly, and wrongly makes nitride faster than silica in dilute HF, and Ge slower than Si in H₂O₂.", "A metal starts with at most four neighbours here, fewer than it has in many solids, and so may react far more easily than its film. Its levels include its uptake of water, which is taken to be fast, so they aren't like for like with a nonmetal's. It can take up only the case's own few waters, which it shares with any second metal, so it may still have too few."], "members": [{"member": "Hf(OH)₃–OHf(OH)₃", "note": "Binding first.", "ωB97M-V": 58.2, "PBE0-D3(BJ)": 49.6, "r²SCAN-D4": 50.5, "LC-ωPBE-D3(BJ)": 57.1, "ωB97M-V in C-PCM": 69.4}, {"member": "Hf(OH)₃–OZr(OH)₃", "note": "Binding first.", "ωB97M-V": 53.0, "PBE0-D3(BJ)": 44.6, "r²SCAN-D4": 45.5, "LC-ωPBE-D3(BJ)": 51.9, "ωB97M-V in C-PCM": 61.3}, {"member": "Hf(OH)₃–OTi(OH)₃", "note": "Binding first.", "ωB97M-V": 70.0, "PBE0-D3(BJ)": 63.6, "r²SCAN-D4": 64.1, "LC-ωPBE-D3(BJ)": 69.7, "ωB97M-V in C-PCM": 85.8}, {"member": "Hf(OH)₃–OAl(OH)₂(H₂O)", "note": "Binding first.", "ωB97M-V": 51.7, "PBE0-D3(BJ)": 52.7, "r²SCAN-D4": 46.7, "LC-ωPBE-D3(BJ)": 54.3, "ωB97M-V in C-PCM": 60.9}, {"member": "Hf(OH)₃–OY(OH)₂(H₂O)", "note": "Binding first. Its record lists a doubt.", "ωB97M-V": 57.1, "PBE0-D3(BJ)": 49.0, "r²SCAN-D4": 50.4, "LC-ωPBE-D3(BJ)": 53.2, "ωB97M-V in C-PCM": 60.7}], "agreement": {"margin": 4.0, "all methods": {"on_each_member's_sign": {"agree": 5, "disagree": 0}, "on_each_pair's_order": {"agree": 5, "disagree": 0, "too_close_to_tell": 5}}, "PBE0-D3(BJ) against ωB97M-V": {"on_each_member's_sign": {"agree": 5, "disagree": 0}, "on_each_pair's_order": {"agree": 6, "disagree": 0, "too_close_to_tell": 4}, "mean_difference": -6.1, "mean_absolute_difference_as_percent_of_the_mean_size": 11.2, "mean_absolute_difference_in_changes_between_members_as_percent_of_their_mean_size": 50.7}, "r²SCAN-D4 against ωB97M-V": {"on_each_member's_sign": {"agree": 5, "disagree": 0}, "on_each_pair's_order": {"agree": 6, "disagree": 0, "too_close_to_tell": 4}, "mean_difference": -6.56, "mean_absolute_difference_as_percent_of_the_mean_size": 11.3, "mean_absolute_difference_in_changes_between_members_as_percent_of_their_mean_size": 16.7}, "LC-ωPBE-D3(BJ) against ωB97M-V": {"on_each_member's_sign": {"agree": 5, "disagree": 0}, "on_each_pair's_order": {"agree": 5, "disagree": 0, "too_close_to_tell": 5}, "mean_difference": -0.76, "mean_absolute_difference_as_percent_of_the_mean_size": 3.1, "mean_absolute_difference_in_changes_between_members_as_percent_of_their_mean_size": 33.0}, "ωB97M-V in C-PCM against ωB97M-V": {"on_each_member's_sign": {"agree": 5, "disagree": 0}, "on_each_pair's_order": {"agree": 6, "disagree": 0, "too_close_to_tell": 4}, "mean_difference": 9.62, "mean_absolute_difference_as_percent_of_the_mean_size": 16.6, "mean_absolute_difference_in_changes_between_members_as_percent_of_their_mean_size": 65.3}}}, {"quantity": "the path's highest free energy above the separate reactants at 25 °C, in kJ/mol", "methods_and_checks": ["Each cluster is a free molecule, whose name gives the bond that breaks after a dash, or as atoms 1 and 2 of its SMILES, and one step's rate isn't a film's etch rate. The functionals' values are def2-TZVPD single points by PySCF 2.15.1, in SMD water unless another continuum is named, on B3LYP-D4's structures, which a learned potential proposed, and with B3LYP-D4's vibrations. Any CCSD(T) is Psi4 1.11's DLPNO, with MP2's correction to the basis limit and ωB97M-V's solvation. The separate reactants are the cluster alone, and the etchant with its waters, each at 1 mol/L but for water, which is pure. Every method's barrier is along the path whose top is the lowest found by ωB97M-V, though it may start from a minimum beside that path, and every method's highest free energy is on that same path, which needn't be the lowest by the other methods. These calculations missed their check against measurements. ωB97M-V's barriers are 13 kJ/mol (17%) off on average for molecules in water, and order 49 of 53 clearly different pairs rightly, but its differences are about as far off as the measured ones are large. Against films' etch rates it's 27 kJ/mol (30%) off for Si, Ge and their compounds, and 44 (54%) too low for metals' oxides. It orders only 24 of 35 clear pairs of films rightly, and wrongly makes nitride faster than silica in dilute HF, and Ge slower than Si in H₂O₂.", "A metal starts with at most four neighbours here, fewer than it has in many solids, and so may react far more easily than its film. Its levels include its uptake of water, which is taken to be fast, so they aren't like for like with a nonmetal's. It can take up only the case's own few waters, which it shares with any second metal, so it may still have too few."], "members": [{"member": "Hf(OH)₃–OHf(OH)₃", "ωB97M-V": -73.8, "PBE0-D3(BJ)": -45.0, "r²SCAN-D4": -67.1, "LC-ωPBE-D3(BJ)": -68.9, "ωB97M-V in C-PCM": -94.9}, {"member": "Hf(OH)₃–OZr(OH)₃", "ωB97M-V": -60.7, "PBE0-D3(BJ)": -36.4, "r²SCAN-D4": -56.1, "LC-ωPBE-D3(BJ)": -58.4}, {"member": "Hf(OH)₃–OTi(OH)₃", "ωB97M-V": -26.3, "PBE0-D3(BJ)": -9.3, "r²SCAN-D4": -27.6, "LC-ωPBE-D3(BJ)": -21.9, "ωB97M-V in C-PCM": -38.5}, {"member": "Hf(OH)₃–OAl(OH)₂(H₂O)", "ωB97M-V": -43.6, "PBE0-D3(BJ)": -27.0, "r²SCAN-D4": -45.2, "LC-ωPBE-D3(BJ)": -39.4, "ωB97M-V in C-PCM": -65.1}, {"member": "Hf(OH)₃–OY(OH)₂(H₂O)", "ωB97M-V": -91.7, "PBE0-D3(BJ)": -63.6, "r²SCAN-D4": -83.6, "LC-ωPBE-D3(BJ)": -85.2, "ωB97M-V in C-PCM": -118.6}]}, {"quantity": "the free energy of the whole reaction with the neutral reagent, between separate molecules with no explicit water at 25 °C, in kJ/mol", "methods_and_checks": ["Each cluster is a free molecule, whose name gives the bond that breaks after a dash, or as atoms 1 and 2 of its SMILES, and one step's rate isn't a film's etch rate. The functionals' values are def2-TZVPD single points by PySCF 2.15.1, in SMD water unless another continuum is named, on B3LYP-D4's structures, which a learned potential proposed, and with B3LYP-D4's vibrations. Any CCSD(T) is Psi4 1.11's DLPNO, with MP2's correction to the basis limit and ωB97M-V's solvation. The separate reactants are the cluster alone, and the etchant with its waters, each at 1 mol/L but for water, which is pure.", "Against eight measured equilibria, ωB97M-V's net reactions are 28 kJ/mol (109%) too favourable for the four in which HF replaces a borate's OH, and 6 (47%) off on average for the rest.", "Against the NBS tables (Wagman et al., J. Phys. Chem. Ref. Data 11, Suppl. 2, 1982), ωB97M-V in SMD hydrates a lone HF 14 kJ/mol (43%) too weakly, and a water 4 kJ/mol (16%) too strongly, which by itself makes the side with HF too high."], "members": [{"member": "Hf(OH)₃–OHf(OH)₃", "ωB97M-V": -49.7, "PBE0-D3(BJ)": -47.3, "r²SCAN-D4": -50.1, "LC-ωPBE-D3(BJ)": -52.9, "CCSD(T)": -40.8, "ωB97M-V in C-PCM": -46.7}, {"member": "Hf(OH)₃–OZr(OH)₃", "ωB97M-V": -51.3, "PBE0-D3(BJ)": -48.1, "r²SCAN-D4": -51.0, "LC-ωPBE-D3(BJ)": -54.0, "CCSD(T)": -41.0, "ωB97M-V in C-PCM": -48.9}, {"member": "Hf(OH)₃–OTi(OH)₃", "ωB97M-V": -40.9, "PBE0-D3(BJ)": -37.7, "r²SCAN-D4": -40.8, "LC-ωPBE-D3(BJ)": -43.0, "CCSD(T)": -28.3, "ωB97M-V in C-PCM": -39.4}, {"member": "Hf(OH)₃–OAl(OH)₂(H₂O)", "ωB97M-V": -42.3, "PBE0-D3(BJ)": -37.2, "r²SCAN-D4": -40.4, "LC-ωPBE-D3(BJ)": -43.0, "CCSD(T)": -36.8, "ωB97M-V in C-PCM": -32.0}, {"member": "Hf(OH)₃–OY(OH)₂(H₂O)", "ωB97M-V": -44.1, "PBE0-D3(BJ)": -38.6, "r²SCAN-D4": -41.5, "LC-ωPBE-D3(BJ)": -46.3, "CCSD(T)": -34.5, "ωB97M-V in C-PCM": -32.1}], "agreement": {"margin": 4.0, "all methods": {"on_each_member's_sign": {"agree": 5, "disagree": 0}, "on_each_pair's_order": {"agree": 5, "disagree": 2, "too_close_to_tell": 3}}, "PBE0-D3(BJ) against ωB97M-V": {"on_each_member's_sign": {"agree": 5, "disagree": 0}, "on_each_pair's_order": {"agree": 6, "disagree": 0, "too_close_to_tell": 4}, "mean_difference": 3.88, "mean_absolute_difference_as_percent_of_the_mean_size": 8.5, "mean_absolute_difference_in_changes_between_members_as_percent_of_their_mean_size": 28.7}, "r²SCAN-D4 against ωB97M-V": {"on_each_member's_sign": {"agree": 5, "disagree": 0}, "on_each_pair's_order": {"agree": 6, "disagree": 0, "too_close_to_tell": 4}, "mean_difference": 0.9, "mean_absolute_difference_as_percent_of_the_mean_size": 2.3, "mean_absolute_difference_in_changes_between_members_as_percent_of_their_mean_size": 27.7}, "LC-ωPBE-D3(BJ) against ωB97M-V": {"on_each_member's_sign": {"agree": 5, "disagree": 0}, "on_each_pair's_order": {"agree": 6, "disagree": 0, "too_close_to_tell": 4}, "mean_difference": -2.18, "mean_absolute_difference_as_percent_of_the_mean_size": 4.8, "mean_absolute_difference_in_changes_between_members_as_percent_of_their_mean_size": 19.9}, "CCSD(T) against ωB97M-V": {"on_each_member's_sign": {"agree": 5, "disagree": 0}, "on_each_pair's_order": {"agree": 5, "disagree": 0, "too_close_to_tell": 5}, "mean_difference": 9.38, "mean_absolute_difference_as_percent_of_the_mean_size": 20.5, "mean_absolute_difference_in_changes_between_members_as_percent_of_their_mean_size": 55.3}, "ωB97M-V in C-PCM against ωB97M-V": {"on_each_member's_sign": {"agree": 5, "disagree": 0}, "on_each_pair's_order": {"agree": 6, "disagree": 0, "too_close_to_tell": 4}, "mean_difference": 5.84, "mean_absolute_difference_as_percent_of_the_mean_size": 12.8, "mean_absolute_difference_in_changes_between_members_as_percent_of_their_mean_size": 102.5}}}]}